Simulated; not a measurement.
{"formula": "ZnRe2O8", "space_group": "P-3m1", "property": "spin–orbit splittings at the band edges", "method": {"name": "r²SCAN with spin–orbit coupling", "program": "dft", "known_error": "In our tests on 11 semiconductors with no atom heavier than tellurium, r²SCAN's split-off energies were typically 5% under the measured ones (in Carrier and Wei, arXiv:cond-mat/0403409), while its gaps are usually too narrow, and its spin splittings have had only one test against measurement (Sakano et al., arXiv:1205.3005)."}, "notes": ["The bands, and so the gap, were made self-consistent with spin–orbit coupling, with no atom moved.", "The crystal has an inversion, which with time reversal keeps every level twofold, so no band's spins are split.", "The remaining notes are on the crystal's structure and ground state.", "The gap in r²SCAN+rVV10 is typically 20 to 30% too narrow, by our tests."], "structure": {"cell": {"a": 5.714, "c": 6.002}, "sites": [["Zn", "1a", 0, 0, 0], ["Re", "2d", "1/3", "2/3", 0.2905], ["O", "2d", "1/3", "2/3", 0.5757], ["O", "6i", 0.1682, 0.8318, 0.1962]], "relaxed_in": "r²SCAN+rVV10", "starting_structure": "a calculated one from the Alexandria database"}, "values": {"r²SCAN_gap_without_the_coupling_eV": 4.46, "r²SCAN_gap_with_the_coupling_eV": 4.41, "valence_top_at": "Γ", "conduction_bottom_at": "L", "valence_spin_splitting_meV": 0, "valence_spin_splitting_coefficient_α_eV_Å": 0, "conduction_spin_splitting_meV": 0, "conduction_spin_splitting_coefficient_α_eV_Å": 0}, "ground_state": {"method": "r²SCAN+rVV10", "program": "dft", "energy_above_hull_meV_per_atom": 0, "magnetic_order": "none"}, "notes_on_the_results": {"notes": ["Without the coupling, neither edge is a threefold level that lies clear of the other bands, so no split-off energy is given."]}, "run_times": {"this_property": ["r²SCAN single point, 2 runs (11 atoms): 5 s (4×4×4 k-mesh) and 9 s (288 k-points) on 4 vCPUs (Intel Xeon).", "r²SCAN single point with band energies, 3 runs (11 atoms, 4×4×4 k-mesh): from 7 s (bands at 15 k-points) to 12 s (bands at 78 k-points) on 4 vCPUs (Intel Xeon), summing to 28 s.", "r²SCAN+SOC single point with band energies (11 atoms, 4×4×4 k-mesh, with a search for the band edges over many further k-points): 5 s on 16 vCPUs (Intel Xeon).", "Together these used 4.1 vCPU-minutes."]}}